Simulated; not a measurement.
{"material": "amorphous Si₄O₅N₂", "defect": "Ni in place of Si", "method": "These results are calculated by density functional theory, in the hybrid HSE06 unless a key names another functional. The film is modelled by 6 periodic cells, with no surface, which were chosen from 32 for a low energy, a wide gap and few dangling bonds. First learned NEP potentials quenched them from the melt at about 4 K/ps and a chosen density, with springs against gas molecules, and the learned PET-MAD-S 1.6 annealed those. r²SCAN then aged each by keeping whichever of over 100 local disturbances lowered it, and r²SCAN+rVV10 relaxed it to zero stress. Plain r²SCAN then relaxed its atoms once more. Each site is a random Si atom of a cell. The film only relaxes about the defect, and isn't melted or annealed with it, so an impurity that was there during growth may be bonded otherwise. Our plane-wave PAW DFT code relaxed each charge at fixed volume and spin, first in r²SCAN (500 eV) from distorted starts and from the neighbouring charges' structures, and then in HSE06 (450 eV) from the best of those, at the k-point (¼, ¼, ¼), with Γ too for the band edges. Spin–orbit coupling and zero-point motion are left out. Charged cells have Kumagai and Oba's correction, and vertical levels that of Gake et al., both in our own code, with the film's dielectric constants from perturbation theory in r²SCAN, at Γ in one to three of its cells.", "known_error": "In our tests, mostly on vacancies, H and main-group guests in oxides and nitrides, a site's thermodynamic level in HSE06 moved by 0.05 eV in VASP at the same structures (root mean square), by 0.2 in a cell four times as large, and by 0.2 with 60% more starts, which moved a mean of six sites by 0.1. Most hardly moved, and a few by 1 eV or more. Those starts moved HSE06's vertical levels by 0.4 eV, and formation energies in both HSE06 and r²SCAN by 0.2, apart from two sites in Si₃N₄. Where we compared them, HSE06's gaps of such cells lay from about 1.5 eV under measured ones (SiO₂ and AlN) to about 1 over (Nb₂O₅), so whether a level near an edge is in a real film's gap isn't settled.", "check_against_measurements": "We found no measured level of an identified defect in an amorphous nitride. In HSE06, eleven vertical levels in amorphous oxides were 0.9 eV from measured absorption, photoemission and detrapping energies (root mean square), which misses our bar of 0.6, though an absorption also has the attraction that these leave out. The error in a change was 1.2 eV, against 2.1 for predicting none. HSE06's thermodynamic levels in two silicate glasses failed against redox potentials in melts: under 80% of pairs were in order, and changes were worse than predicting none. A melt compensates each charge and these cells don't, and the errors follow the defect's charge, by about 1 eV for each unit.", "warnings": ["Some of these results are doubtful; see the notes after them."], "definitions": "A level is the Fermi level at which two relaxed charges are equal in energy, whatever barrier lies between them. A vertical level keeps the atoms of its first charge, and has no attraction between electron and hole. Each method's edges are its own highest filled and lowest empty levels of the same cell with nothing added. They can be tail states, and they and the film's own traps can lie on the miscoordinated atoms that a fast quench leaves. U is the level at which a charge gains an electron less that at which it loses one. It is given only at sites where every carrier is on or beside the defect, and the spin on the Ni changes in both steps with no bond between anions made or broken, so its mean needn't be the difference of the mean levels. A carrier counts as spread if under about half of it lies in a sphere of 15 atoms' volume. So small a cell can't hold a shallow, hydrogen-like state. A state with no unpaired electron is spin-restricted. Each method has its own state of each charge, which is the lowest that it found, except that one with a spread carrier has to be 0.7 eV lower to count, and one with a carrier trapped elsewhere 0.5 eV. Charges that weren't tried can be lower, as the film itself can trap further carriers. A bond is any contact within 0.45 Å of the covalent radii's sum that no third atom bridges at over 80°. Formation energies have the Fermi level at the method's own valence edge, and exchange atoms with fcc Ni and Si. They leave out what the glass itself gained, where undoing the defect shows a gain. If the Ni held all the change, its formal valence would be the charge plus 4. An atom's spin or share is that in its Voronoi cell.", "charges_tried": ["+1", "0", "−1", "−2"], "charges_left_out_as_too_large_for_the_cell": ["−3"], "site": "4 of 6", "place_angstrom": [4.63, 5.24, 6.79], "bonds_of_the_Si_that_was_there_in_r2scan": "O at 1.60, O at 1.62, O at 1.62, N at 1.76 Å", "the_host_cells_atoms_by_number_of_bonds_in_r2scan": {"N": {"3": 20}, "O": {"2": 50}, "Si": {"4": 40}}, "structure_before_relaxing_made_from_the_r2scan_host": {"lattice_angstrom": [[11.634, 0.081, 0.13], [0.072, 10.887, 0.218], [0.131, 0.229, 11.407]], "positions_angstrom": {"N1": [5.5, 7.4, 11.11], "N2": [5.78, 10.94, 4.86], "N3": [0.69, 7.97, 0.64], "N4": [2.12, 9.98, 9.23], "N5": [9.8, 7.62, 12.07], "N6": [10.91, 5.09, 2.33], "N7": [3.94, 0.5, 9.6], "N8": [4.57, 8.75, 9.26], "N9": [9.28, 4.69, 0.34], "N10": [4.95, 4.87, 10.03], "N11": [6.13, 4.45, 7.3], "N12": [11.59, 7.49, 3.46], "N13": [0.51, 0.34, 4.69], "N14": [11.84, 6.14, 11.01], "N15": [1.89, 5.86, 1.93], "N16": [-0.2, 3.01, 0.3], "N17": [7.74, 4.02, 9.64], "N18": [2.92, 6.78, 10.64], "N19": [6.68, 0.52, 10.71], "N20": [10.61, 3.16, 5.19], "O21": [3.92, 6.02, 3.93], "O22": [7.98, 4.08, 4.97], "O23": [8.92, 4.46, 7.3], "O24": [6.73, 4.95, 0.52], "O25": [9.63, 2.28, 8.35], "O26": [8.79, 9.92, 0.2], "O27": [10.57, 6.12, 5.68], "O28": [1.85, 9.17, 4.85], "O29": [2.54, 2.8, 7.56], "O30": [9.46, 2.97, 2.76], "O31": [3.2, 11.35, 3.69], "O32": [6.92, 0.56, 2.13], "O33": [2.06, 4.56, 9.42], "O34": [8.93, 7.74, 4.4], "O35": [6.54, 7.03, 8.44], "O36": [5.43, 2.13, 3.46], "O37": [8.08, 1.61, 4.38], "O38": [3.67, 5.8, 7.96], "O39": [4.35, 5.2, 1.32], "O40": [0.36, 2.37, 2.86], "O41": [11.3, 8.68, 9.73], "O42": [5.16, 6.63, 6.15], "O43": [5.59, 2.44, 9.02], "O44": [0.9, 9.08, 7.18], "O45": [1.57, 0.88, 11.17], "O46": [10.46, 4.46, 9.43], "O47": [3.73, 4.32, 5.83], "O48": [0.88, 5.04, 4.41], "O49": [5.04, 1.81, 0.3], "O50": [1.63, 2.74, 5.1], "O51": [3.3, 9.46, 11.58], "O52": [7.85, 8.63, 2.26], "O53": [4.09, 7.69, 2.33], "O54": [0.49, 4.34, 7.08], "O55": [3.92, 1.74, 5.64], "O56": [10.64, 1.11, 10.55], "O57": [4.25, 10.2, 7.05], "O58": [8.82, 10.91, 9.17], "O59": [4.41, 8.71, 4.84], "O60": [7.68, 6.39, 6.2], "O61": [1.29, 9.88, 2.48], "O62": [11.31, 11.01, 8.44], "O63": [7.36, 8.97, 9.81], "O64": [6.49, 8.84, 6.5], "O65": [10.79, 8.93, 5.56], "O66": [0.68, 2.49, 9.22], "O67": [7.64, 2.49, 0.63], "O68": [10.43, 9.51, 2.14], "O69": [8.31, 6.04, 2.57], "O70": [6.32, 7.25, 3.83], "Si71": [7.95, 4.17, 11.35], "Si72": [6.58, 1.28, 0.72], "Si73": [6.5, 7.27, 6.83], "Si74": [11.42, 4.7, 5.72], "Si75": [4.72, 7.48, 3.86], "Si76": [5.26, 1.36, 10.18], "Si77": [3.51, 6.12, 2.35], "Si78": [9.15, 8.89, 1.35], "Si79": [1.83, 10.48, 3.87], "Si80": [2.94, 2.93, 6.01], "Si81": [4.4, 1.12, 4.25], "Si82": [6.09, 8.05, 9.62], "Si83": [3.78, 10.1, 8.61], "Si84": [0.57, 9.61, 8.66], "Si85": [5.26, 9.67, 5.84], "Si86": [7.92, 10.36, 10.37], "Si87": [3.96, 8.17, 10.79], "Si88": [9.54, 5.86, 1.53], "Si89": [7.63, 4.78, 6.4], "Si90": [11.87, 8.76, 2.27], "Si91": [5.44, 5.73, 11.47], "Si92": [0.53, 9.64, 5.71], "Si93": [7.81, 7.39, 3.3], "Si94": [6.11, 3.98, 9.0], "Si95": [10.92, 4.71, 10.96], "Si96": [0.54, 5.82, 3.02], "Si97": [-0.7, 3.27, 1.98], "Si98": [10.08, 0.9, 9.03], "Si99": [10.47, 7.53, 4.8], "Si100": [3.39, 5.48, 9.53], "Si101": [2.67, 10.72, 10.69], "Si102": [0.36, 1.9, 10.71], "Si103": [11.21, 7.77, 11.09], "Si104": [0.3, 2.05, 4.48], "Si105": [6.72, 1.08, 3.67], "Si106": [1.36, 3.61, 8.29], "Si107": [9.04, 2.97, 4.35], "Si108": [9.17, 3.78, 8.72], "Si109": [1.47, 6.44, 0.34], "Ni110": [4.63, 5.24, 6.79]}}, "gap_in_hse06_ev": 5.61, "gap_in_r2scan_ev": 4.63, "levels": [{"charges": "+1/0", "above_valence_edge_in_hse06_ev": 0.34, "below_conduction_edge_in_hse06_ev": 5.27, "above_valence_edge_in_r2scan_ev": -0.33, "notes_on_hse06": ["Here a carrier lies mainly on the film's atoms beyond the defect's first neighbours at charge +1, in a trap that the film has anyway or that the defect made."]}, {"charges": "0/−1", "above_valence_edge_in_hse06_ev": 0.37, "below_conduction_edge_in_hse06_ev": 5.23, "above_valence_edge_in_r2scan_ev": 0.23}, {"charges": "−1/−2", "above_valence_edge_in_hse06_ev": 2.56, "below_conduction_edge_in_hse06_ev": 3.05, "above_valence_edge_in_r2scan_ev": 2.3}], "vertical_levels": [{"from_charge": "0", "to_charge": "−1", "above_valence_edge_in_hse06_ev": 2.16, "below_conduction_edge_in_hse06_ev": 3.44}, {"from_charge": "−1", "to_charge": "−2", "above_valence_edge_in_hse06_ev": 3.83, "below_conduction_edge_in_hse06_ev": 1.78}, {"from_charge": "−2", "to_charge": "−1", "above_valence_edge_in_hse06_ev": 1.27, "below_conduction_edge_in_hse06_ev": 4.34}], "u_by_charge_in_hse06_ev": {"−1": 2.18}, "states_in_hse06": [{"charge": "+1", "unpaired_electrons": 5, "carriers": "some trapped elsewhere in the film", "lowest_of_the_charges_tried_at_fermi_levels": "below 0.34 eV", "formation_energy_in_r2scan_ev": 8.19, "correction_included_in_hse06_ev": 0.42, "bonds_of_the_added_Ni": "O at 1.73, O at 1.79, O at 1.81, N at 2.07 Å", "atoms_with_most_spin": [{"atom": "Ni110", "spin": 2.12}, {"atom": "N11", "spin": 0.97, "from_the_added_atom_angstrom": 2.1, "bonds": "Si at 1.81, Si at 1.85, Ni at 2.07 Å"}, {"atom": "N7", "spin": 0.41, "from_the_added_atom_angstrom": 5.7, "bonds": "Si at 1.72, Si at 1.78, Si at 1.79 Å"}, {"atom": "N8", "spin": 0.41, "from_the_added_atom_angstrom": 4.4, "bonds": "Si at 1.72, Si at 1.74, Si at 1.78 Å"}], "other_minima": [{"uncorrected_energy_over_this_in_hse06_ev": 0.03, "unpaired_electrons": 1}, {"uncorrected_energy_over_this_in_hse06_ev": 0.03, "unpaired_electrons": 3}, {"uncorrected_energy_over_this_in_hse06_ev": 0.32, "unpaired_electrons": 3}, {"uncorrected_energy_over_this_in_hse06_ev": 0.32, "unpaired_electrons": 1}], "unpaired_electrons_tried_in_either_method": [1, 3, 5], "starts": {"HSE06": 12, "r²SCAN": 21}, "largest_force_ev_per_angstrom": 0.014, "relaxed_positions_of_atoms_that_moved_over_0.15_angstrom": {"N8": [4.57, 8.89, 9.37], "O21": [3.98, 5.86, 4.01], "O29": [2.37, 2.49, 7.55], "O33": [2.18, 4.56, 9.21], "O35": [6.41, 7.1, 8.37], "O38": [3.63, 6.36, 8.09], "O42": [5.21, 6.8, 5.95], "O47": [3.18, 4.38, 6.03], "O50": [1.52, 2.58, 5.07], "O53": [4.12, 7.6, 2.49], "O55": [3.96, 1.9, 5.58], "O65": [10.8, 8.8, 5.65], "Si75": [4.77, 7.34, 4.07], "Si80": [2.77, 2.84, 6.03], "Si104": [0.19, 1.94, 4.44], "Ni110": [4.36, 5.41, 6.75]}}, {"charge": "0", "unpaired_electrons": 2, "carriers": "on or beside the defect", "lowest_of_the_charges_tried_at_fermi_levels": "above 0.34 eV and below 0.37 eV", "formation_energy_in_r2scan_ev": 7.86, "bonds_of_the_added_Ni": "O at 1.72, O at 1.78, O at 1.82, N at 2.19, O at 2.32 Å", "atoms_with_most_spin": [{"atom": "N11", "spin": 0.96, "from_the_added_atom_angstrom": 2.2, "bonds": "Si at 1.83, Si at 1.84, Ni at 2.19 Å"}, {"atom": "Ni110", "spin": 0.93}], "other_minima": [{"uncorrected_energy_over_this_in_hse06_ev": -0.38, "unpaired_electrons": 2, "carriers": "some trapped elsewhere in the film"}, {"uncorrected_energy_over_this_in_hse06_ev": -0.37, "unpaired_electrons": 4, "carriers": "some trapped elsewhere in the film"}, {"uncorrected_energy_over_this_in_hse06_ev": 0.54, "unpaired_electrons": 0}], "unpaired_electrons_tried_in_either_method": [0, 2, 4], "starts": {"HSE06": 4, "r²SCAN": 21}, "largest_force_ev_per_angstrom": 0.041, "relaxed_positions_of_atoms_that_moved_over_0.15_angstrom": {"O21": [4.04, 5.8, 4.15], "O29": [2.18, 2.26, 7.51], "O33": [2.22, 4.48, 9.14], "O38": [3.67, 6.28, 7.91], "O40": [0.22, 2.25, 2.8], "O42": [5.22, 6.87, 6.0], "O47": [2.97, 4.31, 6.35], "O50": [1.56, 2.57, 4.98], "O53": [4.07, 7.57, 2.67], "O54": [0.38, 4.18, 7.05], "O55": [4.0, 1.98, 5.58], "O66": [0.59, 2.6, 9.33], "Si75": [4.81, 7.37, 4.19], "Si77": [3.57, 6.02, 2.53], "Si80": [2.71, 2.77, 6.07], "Si100": [3.39, 5.59, 9.34], "Si104": [0.2, 1.93, 4.42], "Si106": [1.35, 3.47, 8.21], "Ni110": [4.27, 5.43, 6.42]}}, {"charge": "−1", "unpaired_electrons": 3, "carriers": "on or beside the defect", "lowest_of_the_charges_tried_at_fermi_levels": "above 0.37 eV and below 2.56 eV", "formation_energy_in_r2scan_ev": 8.09, "correction_included_in_hse06_ev": 0.29, "bonds_of_the_added_Ni": "O at 1.75, O at 1.83, O at 1.87, N at 1.91 Å", "atoms_with_most_spin": [{"atom": "Ni110", "spin": 2.1}, {"atom": "N11", "spin": 0.24, "from_the_added_atom_angstrom": 1.9, "bonds": "Si at 1.73, Si at 1.74, Ni at 1.91 Å"}, {"atom": "O38", "spin": 0.23, "from_the_added_atom_angstrom": 1.8, "bonds": "Si at 1.59, Ni at 1.83 Å"}, {"atom": "O47", "spin": 0.22, "from_the_added_atom_angstrom": 1.8, "bonds": "Si at 1.57, Ni at 1.75 Å"}], "other_minima": [{"uncorrected_energy_over_this_in_hse06_ev": 0.58, "unpaired_electrons": 1}], "unpaired_electrons_tried_in_either_method": [1, 3], "starts": {"HSE06": 3, "r²SCAN": 18}, "largest_force_ev_per_angstrom": 0.018, "relaxed_positions_of_atoms_that_moved_over_0.15_angstrom": {"O21": [4.04, 5.78, 3.98], "O29": [2.33, 2.48, 7.52], "O33": [2.19, 4.56, 9.2], "O38": [3.71, 6.28, 8.02], "O40": [0.23, 2.26, 2.83], "O42": [5.2, 6.75, 5.93], "O47": [3.22, 4.35, 5.98], "O50": [1.52, 2.59, 5.04], "O53": [4.07, 7.62, 2.61], "Si75": [4.77, 7.3, 4.18], "Si80": [2.77, 2.85, 6.01], "Si100": [3.42, 5.61, 9.43], "Si104": [0.19, 1.94, 4.44]}}, {"charge": "−2", "unpaired_electrons": 2, "carriers": "on or beside the defect", "lowest_of_the_charges_tried_at_fermi_levels": "above 2.56 eV", "formation_energy_in_r2scan_ev": 10.39, "correction_included_in_hse06_ev": 1.17, "bonds_of_the_added_Ni": "O at 1.91, O at 1.93, O at 1.93, N at 2.05 Å", "atoms_with_most_spin": [{"atom": "Ni110", "spin": 1.74}], "unpaired_electrons_tried_in_either_method": [0, 2], "starts": {"HSE06": 1, "r²SCAN": 14}, "largest_force_ev_per_angstrom": 0.02, "relaxed_positions_of_atoms_that_moved_over_0.15_angstrom": {"O21": [4.0, 5.7, 4.06], "O29": [1.97, 2.02, 7.44], "O33": [2.3, 4.45, 9.23], "O38": [3.62, 6.38, 8.03], "O40": [0.19, 2.23, 2.79], "O42": [5.18, 6.76, 5.92], "O47": [2.84, 4.08, 6.75], "O50": [1.59, 2.58, 4.89], "O53": [4.04, 7.56, 2.69], "O54": [0.36, 4.2, 7.06], "O55": [3.98, 1.98, 5.58], "O66": [0.68, 2.7, 9.31], "Si75": [4.77, 7.26, 4.25], "Si77": [3.58, 6.01, 2.49], "Si80": [2.63, 2.63, 6.11], "Si100": [3.43, 5.62, 9.38], "Si104": [0.19, 1.95, 4.4], "Si106": [1.53, 3.52, 8.11], "Ni110": [4.38, 5.2, 6.7]}}], "notes_on_the_results": {"warnings": ["HSE06 often shares a hole between two O in silica, as at five of our six sites of Al there, where spin resonance finds it on one."]}}